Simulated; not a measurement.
{"formula": "TiTaCrRu", "space_group": "P4mm", "property": "Mössbauer parameters", "of": {"nucleus": "99Ru"}, "method": {"name": "r²SCAN", "program": "dft", "known_error": "In our tests its isomer shifts missed 11 measured ones by 0.06 mm/s on average, of a range of 1.9."}, "notes": ["The parameters are for atoms at rest. Velocities are for the γ ray of 89.4 keV. The coupling is eQVzz, for the excited level's tabulated quadrupole moment Q of +231 mb (Stone, IAEA, INDC(NDS)-0833, 2021).", "The hyperfine field rests on the calculated magnetic order, leaves out its orbital and dipolar parts, which can be as large, and isn't given as a value. In our tests on two oxides, with parallel spins, it was 0.9 and 2.9 times the measured one.", "The isomer shift is against Ru metal, from the density at the nucleus by a straight line that is fitted to the measured shifts of 11 sites. Four of those are complex ions, which we calculated in salts of our own choice. We haven't compared this nucleus's calculated couplings with measured ones.", "Spin–orbit coupling is left out, which can move the gradients at and beside Ta. In our tests it moved some heavy elements' by next to nothing, and Bi's in Bi₂Se₃ by over half.", "The gradients are those of the magnetic state, whose order, uneven filling of the orbitals or slight distortion can give a site a gradient or an asymmetry that the structure's symmetry forbids.", "The remaining notes are on the crystal's structure and ground state.", "r²SCAN puts the magnetic metals Cr, Fe and Co too low in energy beside many of their compounds, so one that has been made can seem unstable, most of all where that element is among its competing phases.", "r²SCAN can give a metal moments that are too large, or that the real one lacks, and can choose the wrong order."], "values": {"sites": {"Ru": {"isomer_shift_mm_per_s": 0.04, "quadrupole_coupling_mm_per_s": -0.21, "Vzz_1e21_V_per_m2": -2.76, "asymmetry": 0, "Vzz_axis": "along c", "contact_hyperfine_field_T": null}}}, "structure": {"cell": {"a": 3.081, "c": 6.22}, "sites": [["Ti", "1a", 0, 0, 0], ["Ta", "1a", 0, 0, 0.4912], ["Cr", "1b", 0.5, 0.5, 0.2442], ["Ru", "1b", 0.5, 0.5, 0.7487]], "relaxed_in": "r²SCAN", "starting_structure": "a calculated one from the Alexandria database"}, "ground_state": {"method": "r²SCAN", "program": "dft", "energy_above_hull_meV_per_atom": 78, "magnetic_order": "ferromagnetic"}, "notes_on_the_results": {"notes": ["At Ru the calculation gives a contact hyperfine field of +1.9 T, counted as positive along the crystal's net spin moment.", "By Löwdin's projections, Ru's d orbitals hold 7.39 electrons, and dxy + dx²−y² − (dxz + dyz)/2 − dz² is +0.02, with z along the axis of Vzz. These counts move charge from anions to cations, so they compare only between sites with like neighbours, and to about 0.03 electron. A positive imbalance makes Vzz more positive, but uneven p orbitals, which aren't counted, often outweigh it."]}, "run_times": {"this_property": ["r²SCAN single point with electric field gradients, 2 runs (4 atoms, spin-polarised): 82 s (6,498 k-points) and 3.1 min (16,848 k-points) on 16 vCPUs (Intel Xeon).", "r²SCAN single point (4 atoms, 3,600 k-points, spin-polarised): 2.6 min on 4 vCPUs (Intel Xeon).", "Together these used 83 vCPU-minutes."]}}